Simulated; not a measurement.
{"formula": "YMn4Si2", "space_group": "Cmmm", "property": "relaxed structure and formation energy", "method": {"name": "r²SCAN", "program": "dft", "known_error": "On magnetic metals in our tests, it missed measured formation enthalpies by 0.08 eV per atom and volumes by 2% on average. Its competing phases and elements may have used one too. Put on one zero, their energies agreed within 0.13 meV per atom in nine of ten, but about one magnetic run in fifty ended in another state."}, "notes": ["A learned potential took the relaxation's first steps, and DFT finished it. No distortion of lower symmetry was looked for, except any that an order of spins or orbitals brings, so the crystal may be unstable against one.", "The hull is built from a list of measured and predicted phases of these elements, in the same method. Most of those were relaxed by a learned potential and then loosely by DFT, which in a few left the potential's cell as it was.", "In our tests the cohesive energies of 22 transition metals missed by 0.4 eV per atom on average, and a compound carries its elements' errors in proportion.", "The states at the Fermi level are averaged over about 0.1 eV.", "A label such as Mn1 counts that element's sites, in the structure's order.", "The formation energy is relative to hcp Y (ferromagnetic in r²SCAN, unlike the real metal; the moments lower that metal by about 40 meV per Y atom), antiferromagnetic δ-Mn (lower in r²SCAN than its usual form) and diamond Si.", "r²SCAN can give a metal moments that are too large, or that the real one lacks, and can choose the wrong order.", "r²SCAN's large moments on Mn made several metals' volumes over 5% too large in our tests."], "structure": {"cell": {"a": 3.895, "b": 14.029, "c": 3.99}, "sites": [["Y", "2a", 0, 0, 0], ["Mn", "4i", 0, 0.3134, 0], ["Mn", "4j", 0, 0.1883, 0.5], ["Si", "4j", 0, 0.4143, 0.5]], "relaxed_in": "r²SCAN", "before_relaxation": {"source": "a calculated one, made by putting other elements into a structure from the Materials Project or the Crystallography Open Database and relaxing it with the learned potential PET-OMat", "space_group": "Cmmm", "cell": {"a": 3.868, "b": 13.049, "c": 3.847}, "sites": [["Y", "2a", 0, 0, 0], ["Mn", "4i", 0, 0.2986, 0], ["Mn", "4j", 0, 0.2004, 0.5], ["Si", "4j", 0, 0.4049, 0.5]]}}, "values": {"formation_energy_eV_per_atom": -0.43, "energy_above_hull_meV_per_atom": 52, "cohesive_energy_eV_per_atom": 4.2, "band_gap_eV": 0.0, "states_at_fermi_level_per_eV_per_atom": 0.33, "unenhanced_sommerfeld_coefficient_mJ_per_K2_per_mol_of_atoms": 0.77, "density_g_per_cm3": 5.56, "volume_Å3_per_atom": 15.57, "magnetic_order": "antiferromagnetic", "kind_of_order_is_decided_in_this_method": true, "net_moment_μB_per_formula_unit": 0.0, "dimensions_of_bonding": 3, "is_polar": false, "nearest_neighbours_Å": {"Si–Si": 2.41, "Mn–Si": 2.42, "Y–Si": 3.04}, "neighbours": {"Y": "8 Si at 3.04 Å and 8 Mn (4 at 3.26 and 4 at 3.31 Å)", "Mn1": "2 Si at 2.45 Å, 8 Mn (2 at 2.64, 2 at 2.66 and 4 at 2.79 Å) and 2 Y at 3.26 Å", "Mn2": "2 Si at 2.42 Å, 8 Mn (2 at 2.61, 2 at 2.66 and 4 at 2.79 Å) and 2 Y at 3.31 Å [1 more Si at 3.17 Å]", "Si": "1 Si at 2.41 Å, 4 Mn (2 at 2.42 and 2 at 2.45 Å) and 4 Y at 3.04 Å"}, "shortest_distances_of_other_pairs_Å": {"Y–Y": 3.89}, "lowest_mixture_of_other_formulas": [{"formula": "YMn2Si2", "space_group": "I4/mmm", "share_of_atoms": 0.714, "formation_energy_eV_per_atom": -0.631, "structure_is_from": "the Materials Project"}, {"formula": "Mn", "share_of_atoms": 0.286}], "energy_above_that_mixture_meV_per_atom": 21}, "notes_on_the_results": {"notes": ["The crystal lies 52 meV per atom above another structure of this formula, one built by analogy with a form of YRe₄Si₂, in space group P4_2/mnm. That structure has a formation energy of −0.482 eV per atom and 16.0 Å³ per atom, and is listed with 14 atoms in its primitive cell. On its own mesh of k-points, that structure's gap is zero in r²SCAN.", "The relaxed crystal is itself among the listed phases, one from Alexandria."]}, "run_times": {"relaxation_and_ground_state": ["r²SCAN single point, 4 runs (7 atoms, spin-polarised): from 1.8 min (120 k-points) to 5.3 min (450 k-points, light settings) on 4 vCPUs (AMD EPYC), summing to 14 min.", "r²SCAN single point (14 atoms, 240 k-points, spin-polarised, light settings): 5.6 min on 16 vCPUs (AMD EPYC).", "r²SCAN relaxation, 9 runs (spin-polarised): from 11 s (7 atoms, 336 k-points, 4 steps) to 56 s (14 atoms, 192 k-points, 7 steps) on 16 vCPUs (AMD EPYC), summing to 4.5 min.", "r²SCAN single point, 11 runs (7 atoms, spin-polarised, light settings): from 15 s to 49 s (both of those: 400 k-points) on 4 vCPUs (AMD EPYC), summing to 4.6 min.", "r²SCAN single point, 23 runs (spin-polarised): from 12 s (14 atoms, 200 k-points, light settings) to 22 s (14 atoms, 486 k-points) on 16 vCPUs (AMD EPYC), summing to 6.2 min.", "r²SCAN relaxation (7 atoms, 336 k-points, spin-polarised, 10 steps): 4.4 min on 16 vCPUs (AMD EPYC).", "r²SCAN single point with band energies (14 atoms, 486 k-points, bands at 206 k-points, spin-polarised): 51 s on 16 vCPUs (AMD EPYC).", "Together these used 7.0 vCPU-hours."]}}